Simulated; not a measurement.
{"formula": "Fe3IrPt6", "space_group": "P2_1/m", "property": "electric field gradients and quadrupole couplings", "method": {"name": "r²SCAN", "program": "dft", "known_error": "These runs use the DFT code's usual PAW data, as the ground state did."}, "notes": ["The gradients are for atoms at rest. Vzz is the tensor's principal value of largest size. A coupling is the size of eQVzz/h, for the isotope's tabulated quadrupole moment Q (Stone, IAEA, INDC(NDS)-0833, 2021). A site's number counts its element's sites in the structure's order.", "Spin–orbit coupling is left out, which can move the gradients at and beside Ir and Pt. In our tests it moved some heavy elements' by next to nothing, and Bi's in Bi₂Se₃ by over half.", "The gradients are those of the magnetic state, whose order, uneven filling of the orbitals or slight distortion can give a site a gradient or an asymmetry that the structure's symmetry forbids. Where it makes a site's atoms differ, the largest is given. An NQR line leaves out the hyperfine field of that order, which would split it.", "The remaining notes are on the crystal's structure and ground state.", "r²SCAN puts the magnetic metals Cr, Fe and Co too low in energy beside many of their compounds, so one that has been made can seem unstable, most of all where that element is among its competing phases.", "The magnetic orders were compared without spin–orbit coupling, which is strong on Ir, and can change which is lowest.", "r²SCAN can give a metal moments that are too large, or that the real one lacks, and can choose the wrong order."], "values": {"sites": {"Fe1": {"Vzz_1e21_V_per_m2": 1.03, "asymmetry": 0.77}, "Fe2": {"Vzz_1e21_V_per_m2": -0.97, "asymmetry": 0.26}, "Fe3": {"Vzz_1e21_V_per_m2": 3.68, "asymmetry": 0.14}, "Ir": {"Vzz_1e21_V_per_m2": 2.59, "asymmetry": 0.73, "Vzz_axis": "at 55° to its shortest bond (to Ir)", "isotope": "191Ir", "quadrupole_coupling_size_MHz": 51.1, "highest_NQR_line_MHz": 27.8}, "Pt1": {"Vzz_1e21_V_per_m2": 2.77, "asymmetry": 0.75}, "Pt2": {"Vzz_1e21_V_per_m2": -2.8, "asymmetry": 0.76}, "Pt3": {"Vzz_1e21_V_per_m2": 4.29, "asymmetry": 0.34}, "Pt4": {"Vzz_1e21_V_per_m2": 3.59, "asymmetry": 0.14}, "Pt5": {"Vzz_1e21_V_per_m2": 5.09, "asymmetry": 0.03}, "Pt6": {"Vzz_1e21_V_per_m2": 4.04, "asymmetry": 0.53}}}, "structure": {"cell": {"a": 7.266, "b": 4.431, "c": 9.498, "beta": 108.97}, "sites": [["Fe", "2e", 0.0994, 0.25, 0.236], ["Fe", "2e", 0.2943, 0.25, 0.0315], ["Fe", "2e", 0.6984, 0.25, 0.6312], ["Ir", "2e", 0.904, 0.25, 0.4343], ["Pt", "2e", 0.0945, 0.25, 0.7314], ["Pt", "2e", 0.2999, 0.25, 0.5333], ["Pt", "2e", 0.4886, 0.25, 0.3278], ["Pt", "2e", 0.5036, 0.25, 0.8384], ["Pt", "2e", 0.7052, 0.25, 0.1353], ["Pt", "2e", 0.898, 0.25, 0.9294]], "relaxed_in": "r²SCAN", "starting_structure": "a guess, made by putting other elements into a known structure and scaling its cell"}, "ground_state": {"method": "r²SCAN", "program": "dft", "energy_above_hull_meV_per_atom": 85, "magnetic_order": "ferromagnetic"}, "notes_on_the_results": {"notes": ["By Löwdin's projections in the DFT code, Ir's d orbitals hold 7.98 electrons, and dxy + dx²−y² − (dxz + dyz)/2 − dz² is +0.04, with z along the axis of Vzz. These counts move charge from anions to cations, so they compare only between sites with like neighbours, and to about 0.03 electron. A positive imbalance makes Vzz more positive, but uneven p orbitals, which aren't counted, often outweigh it.", "The gradient at Pt1, Pt2, Pt3, Pt4, Pt5 and Pt6 is what is left of large parts that cancel.", "The gradient at Ir is less sure than the known error says.", "At Fe1, Fe2, Fe3, Pt1, Pt2, Pt3, Pt4, Pt5 and Pt6, a coarser mesh of k-points may change the gradient by up to a quarter, or by 0.04 × 10²¹ V/m² where it is small.", "We haven't compared a gradient at Pt1, Pt2, Pt3, Pt4, Pt5 and Pt6 with measurement, so the known error doesn't cover it."]}, "run_times": {"this_property": ["r²SCAN single point with electric field gradients (20 atoms, 630 k-points, spin-polarised): 6.0 min on 16 vCPUs (Intel Xeon).", "r²SCAN single point with electric field gradients on a coarser k-mesh as a check (20 atoms, 320 k-points, spin-polarised): 2.0 min on 16 vCPUs (Intel Xeon).", "r²SCAN single point (20 atoms, 336 k-points, spin-polarised): 3.5 min on 16 vCPUs (Intel Xeon).", "Together these used 3.1 vCPU-hours."]}}